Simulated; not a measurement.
{"formula": "Fr2LiPuI6", "space_group": "Fm-3m", "property": "orbital make-up of the electronic states", "method": {"name": "r²SCAN+U (U = 1 eV on Pu), with Löwdin's projections of the states", "program": "dft", "known_error": "We haven't tested it with a U on an f shell, and without a U another choice of orbitals often changes a share by 10 to 60% of itself, and typically moves a centre by 0.1 eV, or by 0.3 for an early metal's d and 0.7 for a metal's p."}, "notes": ["The DFT code projects the states on free atoms' orbitals, made orthogonal by Löwdin's method, and our own script averages over energy, so counts and shares are approximate.", "A shell's centre is the mean energy of the middle 80% of its filled states, over all its element's atoms, and its marks are the means around their 10% and 90% points. Its count includes its share of the bonds, so a formally empty shell has one too.", "Energies are from the valence-band top, and states are counted down to −12 eV, or −17 for Pu 6d and I 5p. A shell may have gaps between its marks, so its centre is a mean and needn't be a level. Weight in a distant band can pull a mark far out, and the centre too.", "The U lowers the filled states of the shell that it acts on and raises the empty ones, so these figures depend on its size.", "In reality the 5f states of Pu are much changed by spin–orbit coupling and by correlation, which are left out, so their figures are only a rough guide.", "The shares of the highest filled and the lowest empty state are means over any states that are degenerate with them. Those within 0.3 eV can differ, since a flatter band nearby can outweigh that state.", "The rest of the states lies in shells that aren't named, such as most elements' outer s, or in no orbital, as between the atoms. Most metals' empty p shells aren't projected on, so their neighbours' counts and shares take in part of that weight.", "The d shell of Pu is wide enough to take in part of the neighbours' states, so its weight in the filled states can be too high.", "These states are calculated without spin–orbit coupling, which would split I 5p.", "The remaining notes are on the crystal's structure and ground state.", "Nearly all the compounds of Fr from which the hull is built are copies of like elements' compounds, so a missing competing phase is likelier than usual.", "With spin–orbit coupling a gap in r²SCAN+U is usually too narrow, so it needn't be nearer the real one than the gap without.", "r²SCAN+U can choose the wrong magnetic order, or give one to a crystal that really has none."], "caution": "The crystal's structure or ground state is in some doubt; see the notes after the results.", "values": {"filled_shells": {"Pu 6d": {"electrons_per_atom": 2.1, "centre_eV": null, "lower_mark_eV": null, "upper_mark_eV": -1.3}, "Pu 5f": {"electrons_per_atom": 5.3, "centre_eV": -0.76, "lower_mark_eV": -1.7, "upper_mark_eV": -0.2}, "I 5p": {"electrons_per_atom": 5.5, "centre_eV": -1.34, "lower_mark_eV": -2.4, "upper_mark_eV": -0.4}}, "shares_within_0.3_eV_of_the_valence_band_top_percent": {"Pu 5f": 50, "I 5p": 49, "the rest": 1}, "shares_within_0.3_eV_of_the_conduction_band_bottom_percent": {"Pu 5f": 91, "I 5p": 8, "the rest": 1}, "shares_of_the_highest_filled_state_percent": {"I 5p": 78, "Pu 5f": 21, "the rest": 1}, "shares_of_the_lowest_empty_state_percent": {"Pu 5f": 94, "I 5p": 4, "the rest": 1}, "other_spins_edge_below_the_valence_band_top_eV": 0.2, "other_spins_edge_above_the_conduction_band_bottom_eV": 1.77, "top_and_bottom_have_opposite_spins": false}, "structure": {"cell": {"a": 12.179}, "sites": [["Fr", "8c", 0.25, 0.25, 0.25], ["Li", "4a", 0, 0, 0], ["Pu", "4b", 0.5, 0.5, 0.5], ["I", "24e", 0.2462, 0, 0]], "relaxed_in": "r²SCAN+U (U = 1 eV on Pu)", "starting_structure": "a guess, made by putting other elements into another crystal's structure, with its cell estimated from like compounds, by learned potentials and a fit to DFT's volumes"}, "ground_state": {"method": "r²SCAN+U", "program": "dft", "energy_above_hull_meV_per_atom": 0, "magnetic_order": "ferromagnetic", "kind_of_order_is_decided_in_this_method": false}, "notes_on_the_results": {"notes": ["Part of Pu 6d lies far down, among the s bands, which pull its lower mark down to −11.5 eV, and can pull its centre too, which comes out at −3.40 eV, so neither is given as a value.", "The remaining notes are on the crystal's structure and ground state.", "The competing phase LiI in space group P6_3mc has its ions in tetrahedra, and isn't the usual form, which is rock salt.", "The ground state's moments on plutonium are the spins alone, without the orbital moments that spin–orbit coupling brings. The real moments on plutonium, and their order, may be quite different, or they may vanish.", "The magnetic order is undecided, since the lowest states are too close to rank with confidence. The spins lie 8.6 Å or more apart and hardly couple, so they would be paramagnetic at all but the lowest temperatures.", "The gap depends on the order: in r²SCAN+U and on the same k-points, another state, with opposed spins and no net moment, has a gap that is 0.12 eV wider.", "An order of the f orbitals shifts atoms by up to 0.01 Å, which is averaged out in the structure that is given.", "The electrons with a U may settle in several states, and this is the lowest that a search found in this cell."]}, "run_times": {"this_property": ["r²SCAN+U single point with density of states (10 atoms, 4×4×4 k-mesh, 9×9×9 k-mesh for the density of states, spin-polarised): 2.1 min on 16 vCPUs (Intel Xeon)."]}}